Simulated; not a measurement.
{"formula": "CaGeO3", "space_group": "C2/c", "property": "Seebeck coefficient against doping and temperature", "of": {"carriers": "electrons"}, "method": {"name": "Boltzmann equation at a constant relaxation time, on HSE06's bands with spin–orbit coupling, as our own script fitted them to its levels and r²SCAN's", "program": "The DFT code and BoltzTraP2 26.3.1", "known_error": "In our only tests with gaps over 1 eV in r²SCAN, on three oxides and TiCoSb, whose gaps reach 2.2 eV, it fell short of all 14 measured coefficients, typically by a third."}, "notes": ["BoltzTraP2 interpolated the bands from 215 k-points that symmetry leaves distinct, and misses further points near the edges by about 3 meV.", "Each mass is that of one parabolic band with as many electrons and the same conductivity or Seebeck coefficient.", "The values without an axis are for grains of all orientations side by side. In so low a symmetry the axes are the conductivity's principal ones, which are found anew at each doping and temperature.", "While one sign of carrier conducts, the coefficient depends on how the relaxation time changes with energy, and not on its length. The second set of values has scattering in proportion to the density of states, which in doped crystals missed measurements by more, nearly always falling short, and sometimes had the wrong sign.", "The highest power factor is sought among the dopings of 10¹⁷ to 10²¹ per cm³ that give the coefficient the carriers' own sign, and leave the Fermi level within 0.5 eV of the gap.", "Doping only moves the Fermi level in the static crystal's bands, which is crude at 10²¹ per cm³. Phonon drag and polarons are left out, and whether the crystal can be so doped or so heated isn't calculated.", "The remaining notes are on the crystal's structure and ground state.", "The gap in r²SCAN is typically 20 to 30% too narrow, by our tests."], "caution": "Some of these results are doubtful; see the notes after them.", "values": {"net_doping_per_cm3": [1e+18, 1e+19, 1e+20, 1e+21], "seebeck_coefficient_microvolt_per_K": {"300 K": [-387, -198, -61, null], "600 K": [-477, -282, -113, null], "900 K": [-531, -334, -153, null]}, "seebeck_coefficient_with_scattering_by_density_of_states_microvolt_per_K": {"300 K": [-337, -155, -37, null], "600 K": [-427, -234, -76, null], "900 K": [-479, -283, -108, null]}, "seebeck_coefficient_by_axis_microvolt_per_K": {"best conducting": {"300 K": [-387, -198, -61, null], "600 K": [-478, -283, -114, null], "900 K": [-532, -336, -155, null]}, "second": {"300 K": [-386, -197, -60, null], "600 K": [-476, -281, -112, null], "900 K": [-530, -333, -152, null]}, "third": {"300 K": [-386, -197, -60, null], "600 K": [-477, -282, -112, null], "900 K": [-530, -334, -152, null]}}, "conductivity_over_relaxation_time_1e18_per_ohm_m_s": {"300 K": [0.064, 0.63, 6.0, null], "600 K": [0.061, 0.61, 5.8, null], "900 K": [0.059, 0.59, 5.7, null]}, "conductivity_over_relaxation_time_by_axis_1e18_per_ohm_m_s": {"best conducting": {"300 K": [0.071, 0.71, 6.7, null], "600 K": [0.069, 0.69, 6.6, null], "900 K": [0.067, 0.67, 6.5, null]}, "second": {"300 K": [0.06, 0.6, 5.6, null], "600 K": [0.058, 0.58, 5.5, null], "900 K": [0.056, 0.55, 5.3, null]}, "third": {"300 K": [0.059, 0.59, 5.5, null], "600 K": [0.057, 0.57, 5.4, null], "900 K": [0.055, 0.55, 5.2, null]}}, "fermi_level_above_the_conduction_band_bottom_eV": {"300 K": [-0.05, 0.02, 0.17, null], "600 K": [-0.16, -0.03, 0.16, null], "900 K": [-0.29, -0.1, 0.13, null]}, "conductivity_mass_in_electron_masses": {"300 K": [0.44, 0.45, 0.47, null], "600 K": [0.46, 0.46, 0.48, null], "900 K": [0.48, 0.48, 0.5, null]}, "seebeck_mass_in_electron_masses": {"300 K": [0.44, 0.44, 0.45, null], "600 K": [0.44, 0.44, 0.45, null], "900 K": [0.45, 0.45, 0.45, null]}, "highest_power_factor_over_relaxation_time_1e10_W_per_m_K2_s": {"300 K": 2.7, "600 K": 7.5, "900 K": 13}, "doping_at_that_power_factor_per_cm3": {"300 K": 3e+19, "600 K": 7e+19, "900 K": 1e+20}, "seebeck_coefficient_at_that_power_factor_microvolt_per_K": {"300 K": -130, "600 K": -134, "900 K": -138}, "gap_of_these_bands_eV": 4.95}, "structure": {"cell": {"a": 10.373, "b": 9.636, "c": 5.481, "beta": 102.03}, "sites": [["Ca", "4e", 0, 0.0959, 0.25], ["Ca", "4e", 0, 0.6958, 0.25], ["Ge", "8f", 0.2107, 0.4065, 0.2691], ["O", "8f", 0.1194, 0.0997, 0.6559], ["O", "8f", 0.1278, 0.2629, 0.139], ["O", "8f", 0.1493, 0.457, 0.5432]], "relaxed_in": "r²SCAN", "starting_structure": "a calculated one from the Alexandria database"}, "ground_state": {"method": "r²SCAN", "program": "dft", "energy_above_hull_meV_per_atom": 14, "magnetic_order": "none"}, "notes_on_the_results": {"notes": ["The bands are r²SCAN's, corrected by a fit to HSE06's own levels at 38 k-points. Near the edges the fit misses a point that is left out of it by about 2 meV, on average.", "The bands have a gap of 4.95 eV, against a gap of 3.83 eV in r²SCAN with spin–orbit coupling.", "Within 0.3 eV of their bottom, the conduction bands have minima at Γ (one valley).", "A null Seebeck coefficient at one doping is where the Fermi level would lie over 0.5 eV beyond the gap, which wasn't calculated.", "The remaining notes are on the crystal's structure and ground state.", "The crystal lies 14 meV per atom above another structure of this formula, one from the Materials Project in space group I4_1/a."]}, "run_times": {"this_property": ["r²SCAN+SOC single point with band energies, 6 runs (20 atoms, 40 k-points): from 10 s (bands at 8 k-points) to 57 s (bands at 78 k-points) on 16 vCPUs (AMD EPYC), summing to 3.2 min.", "Gaussian-process model of a hybrid's correction to the bands, 3 runs: 2 s each on 4 vCPUs (Intel Xeon), summing to 6 s.", "HSE06+SOC single point with band energies, 3 runs (20 atoms, 18 k-points, light settings): from 78 s to 81 s (both of those: bands at 9 k-points) on 32 vCPUs (AMD EPYC), summing to 4.0 min.", "BoltzTraP2, band interpolation and Boltzmann transport (20 atoms, 12 bands, 215 irreducible k-points): 4 s on 4 vCPUs (Intel Xeon).", "BoltzTraP2, band interpolation and search for valleys (20 atoms, 12 bands, 215 irreducible k-points): 2 s on 4 vCPUs (Intel Xeon).", "Together these used 3.0 vCPU-hours."]}}